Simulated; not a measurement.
{"formula": "Mo2SiP", "space_group": "Imm2", "property": "relaxed structure and formation energy", "method": {"name": "r²SCAN", "program": "dft", "known_error": "On compounds other than oxides and halides in our tests, it missed measured formation enthalpies by 0.06 eV per atom and volumes by 1.6% on average. Its competing phases and elements may have used any of our builds. Put on one zero, their energies agreed within 0.13 meV per atom in nine of ten, but about one magnetic run in fifty ended in another state."}, "notes": ["A learned potential took the relaxation's first steps, and DFT finished it. No distortion of lower symmetry was looked for, except any that an order of spins or orbitals brings, so the crystal may be unstable against one.", "The hull is built from a list of measured and predicted phases of these elements, in the same method. Most of those were relaxed by a learned potential and then loosely by DFT, which in a few left the potential's cell as it was.", "In our tests the cohesive energies of 22 transition metals missed by 0.4 eV per atom on average, and a compound carries its elements' errors in proportion.", "The states at the Fermi level are averaged over about 0.1 eV.", "A label such as Mo1 counts that element's sites, in the structure's order.", "The formation energy is relative to bcc Mo, diamond Si and black P (measured enthalpies usually start from red P or else from white P, which lies higher).", "Our list of phases has no other structure of this formula, so none was compared."], "values": {"formation_energy_eV_per_atom": -0.47, "energy_above_hull_meV_per_atom": 100, "cohesive_energy_eV_per_atom": 5.3, "band_gap_eV": 0.0, "states_at_fermi_level_per_eV_per_atom": 0.51, "unenhanced_sommerfeld_coefficient_mJ_per_K2_per_mol_of_atoms": 1.19, "density_g_per_cm3": 7.09, "volume_Å3_per_atom": 14.7, "magnetic_order": "none", "dimensions_of_bonding": 3, "is_polar": true, "nearest_neighbours_Å": {"Mo–P": 2.45, "Mo–Si": 2.48}, "neighbours": {"Mo1": "2 P at 2.45 Å, 4 Si at 2.48 Å and 8 Mo at 3.17 to 3.31 Å", "Mo2": "4 P at 2.47 Å, 2 Si at 2.52 Å and 8 Mo at 3.17 to 3.31 Å", "Si": "6 Mo (4 at 2.48 and 2 at 2.52 Å) [trigonal prism]", "P": "6 Mo (2 at 2.45 and 4 at 2.47 Å) [PMo₆ trigonal prism]"}, "shortest_distances_of_other_pairs_Å": {"Si–Si": 3.24}, "lowest_mixture_of_other_formulas": [{"formula": "MoP", "space_group": "P-6m2", "share_of_atoms": 0.5, "formation_energy_eV_per_atom": -0.709, "structure_is_from": "the Materials Project"}, {"formula": "Mo5Si3", "space_group": "I4/mcm", "share_of_atoms": 0.286, "formation_energy_eV_per_atom": -0.399, "structure_is_from": "the Materials Project"}, {"formula": "MoSi2", "space_group": "I4/mmm", "share_of_atoms": 0.214, "formation_energy_eV_per_atom": -0.471, "structure_is_from": "the Materials Project"}], "energy_above_that_mixture_meV_per_atom": 100}, "structure": {"cell": {"a": 3.242, "b": 3.309, "c": 10.961}, "sites": [["Mo", "2a", 0, 0, 0], ["Mo", "2b", 0, 0.5, 0.2463], ["Si", "2a", 0, 0, 0.4195], ["P", "2b", 0, 0.5, 0.6681]], "relaxed_in": "r²SCAN", "before_relaxation": {"source": "a calculated one from the Alexandria database", "space_group": "Imm2", "cell": {"a": 3.252, "b": 3.33, "c": 10.984}, "sites": [["Mo", "2a", 0, 0, 0], ["Mo", "2b", 0, 0.5, 0.2461], ["Si", "2a", 0, 0, 0.4193], ["P", "2b", 0, 0.5, 0.6682]]}}, "notes_on_the_results": {"notes": ["Through its 2 P, Mo1 shares edges with 2 Mo, and corners with 6 Mo (Mo–P–Mo 83 to 134°). Through its 4 P, Mo2 shares edges with 6 Mo, and corners with 8 Mo (Mo–P–Mo 134 to 139°). That count leaves out Si.", "No lower state came from starting with parallel spins."]}, "run_times": {"relaxation_and_ground_state": ["The learned potential PET-MAD, first guess at the structure, which DFT may not use (4 atoms): 14 s on 4 vCPUs (AMD EPYC).", "r²SCAN single point, 4 runs (4 atoms): from 6 s (576 k-points, light settings) to 17 s (576 k-points, spin-polarised, light settings) on 4 vCPUs (Intel Xeon), summing to 45 s.", "r²SCAN relaxation (4 atoms, 720 k-points, 6 steps): 17 s on 4 vCPUs (Intel Xeon).", "r²SCAN relaxation (4 atoms, 3,840 k-points, 6 steps): 12 s on 16 vCPUs (AMD EPYC).", "r²SCAN single point with band energies (4 atoms, 768 k-points, bands at 571 k-points): 18 s on 4 vCPUs (Intel Xeon).", "Together these used 9.5 vCPU-minutes."]}}